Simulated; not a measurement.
{"material": "amorphous Zn₄₀B₂₄Ge₁₈Si₁₈ oxide", "nominal_atomic_percent": {"B": 9.68, "Ge": 7.26, "O": 59.68, "Si": 7.26, "Zn": 16.13}, "how_its_cells_were_made": "The learned potential PET-MAD-S 1.6 cooled 6 melts of about 99 atoms (starting temperature 3000 to 3800 K) at 82 to 110 K/ps, with its pressure corrected to DFT's, to 45% of their starting temperature, and then to 300 K in a few ps. VASP, in r²SCAN+rVV10 without spin, then relaxed each glass's atoms and volume at 0 K. Springs kept the hot anions from pairing. So fast a quench leaves more disorder than a real glass has, and the composition may really crystallise or unmix.", "cell": "Number 2 of 6. One cell's values scatter about the glass's.", "atoms_in_the_cell": {"B": 10, "Ge": 7, "O": 59, "Si": 7, "Zn": 16}, "structure": {"method": "A learned potential's quench, last relaxed in r²SCAN+rVV10 by our DFT code.", "cubic_cell_side_angstrom": 10.685, "positions_angstrom": {"B": [[9.53, 4.11, 8.66], [6.72, 1.65, 8.47], [4.98, 10.67, 5.98], [1.31, 5.73, 5.72], [7.55, 7.19, 7.92], [2.74, 2.03, 10.25], [0.38, 1.48, 0.19], [1.54, 9.27, 7.58], [5.72, 10.33, 9.79], [2.32, 0.17, 1.13]], "Ge": [[7.04, 9.4, 4.75], [3.97, 5.27, 6.33], [0.83, 1.07, 4.78], [0.63, 5.77, 9.98], [8.92, 4.7, 3.35], [4.85, 2.91, 1.12], [2.8, 5.27, 1.36]], "O": [[3.56, 3.15, 10.61], [10.39, 5.64, 0.8], [8.5, 7.39, 0.96], [0.94, 8.35, 4.36], [3.56, 8.63, 4.23], [9.67, 6.37, 3.18], [8.0, 1.16, 8.38], [0.2, 1.26, 6.34], [4.94, 6.1, 5.11], [4.69, 5.26, 7.93], [2.16, 10.65, 4.86], [10.47, 0.62, 3.48], [8.03, 4.83, 4.82], [6.24, 2.8, 7.92], [9.69, 9.53, 9.85], [8.84, 7.62, 8.13], [6.37, 2.68, 0.38], [0.31, 8.09, 1.61], [5.97, 6.96, 2.07], [8.13, 1.84, 2.96], [9.7, 1.57, 0.19], [2.26, 5.47, 10.41], [2.1, 10.0, 8.58], [5.81, 0.85, 9.11], [0.94, 0.35, 0.91], [6.46, 7.85, 8.27], [7.93, 7.88, 5.02], [8.08, 4.4, 1.89], [1.67, 5.08, 4.56], [4.5, 9.76, 9.49], [0.03, 6.15, 5.96], [8.51, 4.29, 9.53], [3.91, 3.53, 6.03], [4.84, 0.71, 4.84], [0.12, 4.63, 8.8], [1.29, 2.28, 10.28], [8.66, 9.99, 2.19], [10.31, 3.66, 3.63], [0.19, 9.07, 7.5], [4.57, 4.82, 1.45], [8.3, 10.61, 4.78], [1.87, 4.02, 2.15], [3.16, 0.91, 0.39], [3.18, 1.64, 8.84], [9.3, 3.53, 7.43], [1.83, 2.46, 4.23], [6.11, 9.36, 3.25], [7.51, 5.92, 7.27], [4.46, 2.15, 2.62], [6.37, 5.63, 10.33], [2.89, 6.61, 2.45], [2.37, 8.73, 6.63], [4.28, 7.09, 0.01], [2.35, 5.95, 6.6], [5.94, 9.69, 6.09], [0.47, 7.39, 9.41], [4.14, 0.24, 7.03], [6.7, 9.94, 10.65], [2.8, 9.99, 2.05]], "Si": [[9.89, 6.96, 1.66], [1.22, 3.86, 3.62], [10.08, 8.42, 8.76], [2.23, 9.04, 5.05], [8.84, 0.48, 3.31], [3.56, 0.04, 8.53], [5.37, 6.21, 0.77]], "Zn": [[4.56, 7.14, 3.45], [4.37, 10.38, 3.21], [6.82, 6.27, 5.39], [10.18, 9.74, 1.07], [8.09, 2.53, 1.21], [1.97, 8.28, 2.53], [4.29, 2.91, 7.88], [3.99, 2.42, 4.45], [9.91, 7.63, 4.84], [9.31, 1.63, 7.13], [7.08, 8.72, 1.59], [8.36, 0.2, 10.05], [6.69, 4.57, 8.61], [9.18, 5.1, 6.39], [8.16, 5.51, 0.31], [4.92, 7.02, 8.93]]}}, "density": {"method": "The volume that VASP's r²SCAN+rVV10 gave after the learned potential's quench.", "known_error": "It was 4% from the measured density (root mean square) in 45 oxide glasses and dense films.", "g_per_cm3": 3.82}, "thermal_conductivity": {"method": "Calculated by the harmonic theory of Allen and Feldman, in r²SCAN+rVV10 without spin, by our plane-wave PAW DFT code. That relaxed the cell's atoms again at its volume, to 0.003 eV/Å, and found its force constants by perturbation theory, at 500 eV and Γ. They were interpolated to 4×4×4 wavevectors, with the long-ranged forces of the Born charges. A mode's diffusivity sums its couplings to the others by the heat flux, and we gave that sum's delta function a Gaussian's standard deviation of 1.3 meV, which is four spacings of the lower half of the modes. The modes have Bose–Einstein statistics, and the structure is frozen at every temperature. Anharmonicity, the long free paths of sound waves, any electrons' heat and a film's interfaces are left out.", "known_error": "It usually reads low, and it failed its check on films. For about 55 bulk oxide glasses at room temperature, it gave a median 0.8 of the measured value, and 0.65 to 1.1 for eight in ten. About a quarter of those were measured as diffusivities, which we multiplied by our own heat capacities. For 19 oxide and nitride films the median was 0.8 too, but that range was 0.5 to 1.6, and it predicted the changes between one laboratory's films no better than assuming none. In–Zn and In–Ga–Zn oxides read 0.45 to 0.75, and no oxide of Hf or Zr could be checked. Other temperatures are nearly unchecked, and the cold values can be much lower still, as Si₃N₄'s was at 100 K.", "cautions": ["Some of these results are doubtful; see the notes after them."], "at_300_k_w_per_m_k": 0.609, "along_x_y_and_z_at_300_k_w_per_m_k": [0.68, 0.542, 0.604], "by_temperature_w_per_m_k": {"100 K": 0.396, "150 K": 0.49, "200 K": 0.546, "250 K": 0.582, "300 K": 0.609, "400 K": 0.643, "500 K": 0.665, "600 K": 0.679}, "notes_on_the_results": {"cautions": ["In this cell, some interpolated modes away from Γ are imaginary, and are left out."]}}, "dielectric_response": {"method": "Perturbation theory in r²SCAN+rVV10 by our DFT code, on a shifted 2×2×2 mesh, with the ions' part from the harmonic modes at Γ. One soft mode can dominate that part in a cell.", "known_error": "These weren't themselves checked against measurements. In 356 oxide cells both constants were a median 2% above those of a method in VASP, whose static constant erred by about 25% against measured oxides. That one was 1.6 to 1.8 times too high for five of nine films with much La or Zr, and only 0.4 to 0.6 of the four highest measured constants, those of Nb₂O₅, SrTa₂O₆, LaLuO₃ and a bismuth borate.", "electronic_dielectric_constant": 2.89, "static_dielectric_constant": 9.48, "mean_born_charges_e": {"B": 2.24, "Ge": 3.28, "O": -1.73, "Si": 3.21, "Zn": 2.12}}, "run_times": ["r²SCAN+rVV10 relaxation, perturbation theory with a field and Allen–Feldman sums in our DFT code (99 atoms): 457 s on 16 vCPUs (AMD EPYC)."]}